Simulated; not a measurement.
{"formula": "HoMoO4F", "space_group": "P2_1/c", "property": "lattice thermal conductivity", "of": {"temperature_K": 600}, "method": {"name": "the phonons' Boltzmann equation with three-phonon, four-phonon and isotope scattering, and wave-like tunnelling between branches, on forces from r²SCAN", "program": "Our DFT code, phono3py 4.13 and FourPhonon 1.3, with our own scripts for the force constants", "known_error": "In our test of r²SCAN near 300 K on 7 crystals with such strongly damped phonons, it was typically a factor of 1.4 from the measured value, and mostly too low."}, "notes": ["The crystal is taken as perfectly ordered, and any mixing of its elements on one kind of site, as in a solid solution, would usually lower the conductivity, and greatly if their masses differ widely.", "The conductivity is a mean over directions, for the perfect lattice as it is at 0 K, whether or not that survives to this temperature.", "The force constants were fitted to the forces in 70 randomly displaced supercells, with Born charges found by perturbation theory in our DFT code with r²SCAN.", "The strongest bonds set the cubic forces' share, which says little of a loosely held atom.", "The carriers' medians are weighted by the heat that each mode carries, and that of the free path needn't be the product of the other two. These medians follow whichever modes still carry the heat, so more scattering can raise them.", "Branches are counted from the lowest at each wavevector.", "The phonons' mesh has 189 wavevectors, and a listed mode's share of the heat is that of all its equivalent wavevectors together. The modes nearest Γ also stand for the longer waves that the mesh misses, so their shares, and those of the lowest frequencies, depend on the mesh. The four-phonon rates are sampled at random, so the lifetime and share of a mode that is scattered mostly that way can be far off.", "Tunnelling between branches is in the conductivity, and is left out of the shares of the heat and of the medians.", "The 4f levels of Ho, which scatter phonons and hold heat in a real crystal, are left out.", "Wavevectors q are in the reciprocal axes of the conventional cell.", "Our tests of these vibrations against measurement had no crystal with a partly filled 4f shell in the core.", "The remaining notes are on the crystal's structure and ground state.", "Ho is calculated as trivalent, with its 4f electrons held in the core, so their moment and levels are left out. Its PAW file is pslibrary's, regenerated with an added f projector that was set by agreement with VASP.", "The gap in r²SCAN is usually too narrow, but the 4f levels that are left out, above all Pr's and Tb's, can really lie inside a wide gap, and make the real one narrower still."], "caution": "Some of these results are doubtful; see the notes after them.", "structure": {"cell": {"a": 5.178, "b": 12.224, "c": 6.613, "beta": 113.17}, "sites": [["Ho", "4e", 0.1387, 0.0509, 0.3005], ["Mo", "4e", 0.4222, 0.1435, 0.8709], ["O", "4e", 0.1914, 0.0652, 0.9622], ["O", "4e", 0.2613, 0.6536, 0.4051], ["O", "4e", 0.3081, 0.2226, 0.2942], ["O", "4e", 0.4968, 0.0691, 0.6633], ["F", "4e", 0.0436, 0.5985, 0.9623]], "relaxed_in": "r²SCAN", "starting_structure": "a calculated one from the Materials Project"}, "values": {"conductivity_W_per_m_K": 1.5, "conductivity_by_axis_W_per_m_K": {"a": 1.5, "b": 1.4, "c": 1.7}, "isotopically_pure_conductivity_W_per_m_K": 1.6, "conductivity_in_100_nm_grains_W_per_m_K": 1.4, "conductivity_by_axis_within_one_100_nm_grain_W_per_m_K": {"a": 1.4, "b": 1.2, "c": 1.5}, "frequency_below_which_heat_is_carried_in_100_nm_grains_cm-1": {"50%": 55, "90%": 774}, "percent_of_heat_by_the_lowest_three_branches_in_100_nm_grains": 52, "lattice_thermal_diffusivity_mm2_per_s": 0.56, "isochoric_heat_capacity_MJ_per_m3_K": 2.76, "heat_carriers": {"median_free_path_nm": 9.5, "median_speed_km_per_s": 2.4, "median_lifetime_ps": 3.8, "percent_of_heat_capacity_that_carries_half_the_heat": 0.56}, "frequency_below_which_heat_is_carried_cm-1": {"50%": 45, "90%": 762}, "percent_of_heat_by_frequency_cm-1": {"0 to 100": 75, "100 to 200": 7, "200 to 300": 2, "300 to 400": 2, "400 to 500": 1, "500 to 600": 0, "600 to 700": 0, "700 to 800": 5, "800 to 900": 4, "over 900": 3}, "percent_of_heat_by_branch": {"1": 24, "2": 21, "3": 14, "4": 8, "5": 7, "6": 1, "7 to 84": 27}, "modes_that_carry_the_most_heat": [{"branch": 1, "at": "q = (0, 1/3, 0)", "equivalent_wavevectors": 2, "frequency_cm-1": 21, "speed_km_per_s": 2.3, "lifetime_ps": 30, "percent_of_heat": 3.9}, {"branch": 3, "at": "q = (0, 0, 1/7)", "equivalent_wavevectors": 2, "frequency_cm-1": 40, "speed_km_per_s": 5.0, "lifetime_ps": 7.8, "percent_of_heat": 3.5}, {"branch": 3, "at": "q = (1/9, 0, 0)", "equivalent_wavevectors": 2, "frequency_cm-1": 38, "speed_km_per_s": 4.8, "lifetime_ps": 8.0, "percent_of_heat": 3.2}, {"branch": 1, "at": "q = (1/9, 0, −1/7)", "equivalent_wavevectors": 2, "frequency_cm-1": 22, "speed_km_per_s": 2.6, "lifetime_ps": 25, "percent_of_heat": 3.0}, {"branch": 1, "at": "q = (0, 0, 1/7)", "equivalent_wavevectors": 2, "frequency_cm-1": 20, "speed_km_per_s": 2.5, "lifetime_ps": 21, "percent_of_heat": 2.4}, {"branch": 3, "at": "q = (1/9, 0, −1/7)", "equivalent_wavevectors": 2, "frequency_cm-1": 45, "speed_km_per_s": 4.8, "lifetime_ps": 5.3, "percent_of_heat": 2.3}, {"branch": 5, "at": "q = (0, 1/3, 1/7)", "equivalent_wavevectors": 4, "frequency_cm-1": 56, "speed_km_per_s": 4.0, "lifetime_ps": 3.8, "percent_of_heat": 2.2}, {"branch": 2, "at": "q = (0, 1/3, 0)", "equivalent_wavevectors": 2, "frequency_cm-1": 25, "speed_km_per_s": 2.6, "lifetime_ps": 13, "percent_of_heat": 2.2}], "heat_capacity_weighted_anharmonic_linewidth_percent_of_frequency": 6.4, "cubic_forces_at_classical_thermal_displacements_percent_of_harmonic": 20, "four_phonon_percent_of_heat_carrying_phonons_scattering": 25, "tunnelling_percent_of_conductivity": 33}, "ground_state": {"method": "r²SCAN", "program": "our DFT code", "energy_above_hull_meV_per_atom": 0, "magnetic_order_without_4f_moments": "none"}, "notes_on_the_results": {"notes": ["The conductivity would be 30% higher without four-phonon scattering, and unchanged in the relaxation-time approximation.", "Our own correction for the longest sound waves, which phono3py's mesh samples poorly, gives 12% of the conductivity.", "The grains' walls are taken to scatter every phonon. The conductivity in grains includes 0.51 W/(m K) of tunnelling, which was calculated again with the walls' scattering added to the modes' widths. The values by axis within one grain include tunnelling.", "Tunnelling isn't calculated again for the mean values without four-phonon scattering and with one isotope of each element, but is held at 0.51 W/(m K).", "By the fitted force constants, the lowest optical mode at Γ is 48 cm⁻¹, with 54% of its kinetic energy on Ho, 26% on Mo and 14% on O; and the lowest mode of the waves that double the cell, at q = (0, 1/2, 0), is 31 cm⁻¹, moving the atoms mostly along c, with 50% of its kinetic energy on Ho, 27% on Mo and 17% on O. Under 40 cm⁻¹ the fit can be off by tens of cm⁻¹, and can hide a weak instability. A mode can be low because its atoms are heavy, so these shares needn't show which atom is held most loosely.", "At 600 K its phonons are strongly damped. Heat then also shifts their frequencies, which is left out, and can change the value by a third or more.", "A separate calculation of its harmonic spectrum, by frozen waves, found no imaginary mode at its own wavevectors."]}, "run_times": {"this_property": ["Drawing of randomly displaced supercells: 3 s on 4 vCPUs (AMD EPYC).", "Our DFT code, r²SCAN single point, 72 runs: from 8 s (112 atoms, 2 k-points) to 45 s (140 atoms, 6 k-points) on 16 vCPUs (AMD EPYC), summing to 18 min.", "Our DFT code, r²SCAN single point, 2 runs (84 atoms, 2 k-points): 25 s each on 4 vCPUs (AMD EPYC).", "Our DFT code, r²SCAN DFPT permittivity and Born charges with their ground state (28 atoms, 24 k-points): 2.9 min on 16 vCPUs (AMD EPYC).", "phono3py and FourPhonon, phonon Boltzmann transport with three-phonon scattering and randomly sampled four-phonon processes, after a fit of force constants to given forces (28 atoms, 189 three-phonon q-points): 9.4 min on 16 vCPUs (AMD EPYC).", "Together these used 8.2 vCPU-hours."]}}